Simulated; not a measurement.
{"formula": "La4Si7", "space_group": "C222_1", "property": "electric field gradients and quadrupole couplings", "method": {"name": "r²SCAN", "program": "our DFT code", "known_error": "In our tests on 74 crystals, 83 quadrupole couplings of various elements lay typically 10% from the measured ones, and within 25% four times in five, though small ones can be far off."}, "notes": ["The gradients are for atoms at rest. Vzz is the tensor's principal value of largest size. A coupling is the size of eQVzz/h, for the isotope's tabulated quadrupole moment Q (Stone, IAEA, INDC(NDS)-0833, 2021). A site's number counts its element's sites in the structure's order."], "caution": "Some of these results are doubtful; see the notes after them.", "values": {"sites": {"La1": {"Vzz_1e21_V_per_m2": -3.75, "asymmetry": 0.72, "Vzz_axis": "at 56° to its shortest bond (to Si)", "isotope": "139La", "quadrupole_coupling_size_MHz": 18.7, "highest_NQR_line_MHz": 3.79}, "La2": {"Vzz_1e21_V_per_m2": 3.26, "asymmetry": 0.56, "Vzz_axis": "at 83° to its shortest bond (to Si)", "isotope": "139La", "quadrupole_coupling_size_MHz": 16.2, "highest_NQR_line_MHz": 3.37}, "La3": {"Vzz_1e21_V_per_m2": 3.11, "asymmetry": 0.36, "Vzz_axis": "at 67° to its shortest bond (to Si)", "isotope": "139La", "quadrupole_coupling_size_MHz": 15.5, "highest_NQR_line_MHz": 3.27}, "Si1": {"Vzz_1e21_V_per_m2": 2.88, "asymmetry": 0.76}, "Si2": {"Vzz_1e21_V_per_m2": -3.73, "asymmetry": 0.23}, "Si3": {"Vzz_1e21_V_per_m2": -2.94, "asymmetry": 0.48}, "Si4": {"Vzz_1e21_V_per_m2": -3.39, "asymmetry": 0.76}}}, "structure": {"cell": {"a": 6.017, "b": 14.104, "c": 12.025}, "sites": [["La", "4a", 0.0204, 0, 0], ["La", "4b", 0, 0.4972, 0.25], ["La", "8c", 0.2362, 0.2503, 0.3737], ["Si", "4b", 0, 0.9207, 0.25], ["Si", "8c", 0.0243, 0.4154, 0.9971], ["Si", "8c", 0.2304, 0.1684, 0.626], ["Si", "8c", 0.2426, 0.3352, 0.6243]], "relaxed_in": "r²SCAN", "starting_structure": "a guess, made by putting other elements into another crystal's structure, and relaxing or resizing it with learned potentials"}, "ground_state": {"method": "r²SCAN", "program": "our DFT code", "energy_above_hull_meV_per_atom": 2, "magnetic_order": "none"}, "notes_on_the_results": {"notes": ["At Si1, Si2, Si3 and Si4, a coarser mesh of k-points may change the gradient by up to a quarter, or by 0.04 × 10²¹ V/m² where it is small.", "The remaining notes are on the crystal's structure and ground state.", "Only estimates put some other structures of this formula higher, so one may still be lower. They rest partly on a stored DFT result in ABINIT's r²SCAN, shifted by a fit to the scale of our DFT code's r²SCAN, and partly on a structure that a learned potential relaxed, and DFT didn't."]}, "run_times": {"this_property": ["Our DFT code, r²SCAN single point with electric field gradients, 2 runs (22 atoms): 29 s (192 k-points) and 41 s (432 k-points) on 16 vCPUs (AMD EPYC)."]}}